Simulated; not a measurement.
{"formula": "CsMgNpTe3", "space_group": "Cmcm", "property": "relaxed structure and formation energy", "method": {"name": "r²SCAN+rVV10", "program": "dft", "known_error": "On compounds of Pa to Cm in our tests, with or without rVV10, it missed over 50 measured formation enthalpies by 0.07 to 0.08 eV per atom and 147 volumes by 2.2% on average."}, "notes": ["A learned potential took the relaxation's first steps, and DFT finished it. No distortion of lower symmetry was looked for, except any that an order of spins or orbitals brings, so the crystal may be unstable against one.", "The values with spin–orbit coupling rest on a further run, with no atom moved and the spins started along c. All the others leave it out. With Pa to Cm we haven't tested the coupling's effect on the formation energy against measurement, and it can differ much between functionals and between programs.", "The hull is built from a list of measured and predicted phases of these elements, in the same method. Most of those were relaxed by a learned potential and then loosely by DFT, which in a few left the potential's cell as it was.", "In our tests the cohesive energies of Th to Cm missed by up to 1 eV per atom.", "A label such as Te1 counts that element's sites, in the structure's order.", "The formation energy is relative to bcc Cs, hcp Mg, α-Np and trigonal Te.", "Our list of phases has no other structure of this formula, so none was compared.", "A partly filled 5f shell has several states in r²SCAN, and a calculation can end in one that is up to 0.1 eV per atom above the lowest, with another gap and another ranking of the magnetic orders.", "The moments on neptunium are the spins alone, without the orbital moment, which opposes the spin and is usually as large or larger. The real moments on neptunium, and their order, may be quite different, or they may vanish.", "Neptunium has no stable isotope, so this crystal is radioactive.", "With moments on an open 5f shell, the gap in r²SCAN+rVV10 was typically one to two thirds of HSE06's in our tests, both without spin–orbit coupling, which may narrow them.", "With spin–orbit coupling a gap in r²SCAN+rVV10 is usually too narrow, so it needn't be nearer the real one than the gap without.", "r²SCAN+rVV10 can choose the wrong magnetic order, or give one to a crystal that really has none."], "caution": "Some of these results are doubtful; see the notes after them.", "values": {"formation_energy_eV_per_atom": -1.317, "energy_above_hull_meV_per_atom": null, "cohesive_energy_eV_per_atom": 3.82, "band_gap_eV": 1.07, "gap_is_direct": false, "least_direct_gap_eV": 1.14, "density_g_per_cm3": 5.58, "volume_Å3_per_atom": 38.57, "magnetic_order": "ferromagnetic", "kind_of_order_is_decided_in_this_method": false, "net_moment_μB_per_formula_unit": 4.0, "formation_energy_with_spin_orbit_eV_per_atom": -1.275, "band_gap_with_spin_orbit_eV": 0.86, "dimensions_of_bonding": 3, "is_polar": false, "nearest_neighbours_Å": {"Mg–Te": 2.76, "Np–Te": 3.18, "Cs–Te": 3.82}, "neighbours": {"Cs": "8 Te (2 at 3.82, 4 at 3.95 and 2 at 4.17 Å)", "Mg": "4 Te (2 at 2.76 and 2 at 2.84 Å) [MgTe₄ tetrahedron, angles 108 to 117°]", "Np": "6 Te at 3.18 Å [NpTe₆ octahedron]", "Te1": "2 Mg at 2.84 Å (108° apart), 2 Np at 3.18 Å and 2 Cs at 3.82 Å", "Te2": "1 Mg at 2.76 Å, 2 Np at 3.18 Å and 3 Cs (2 at 3.95 and 1 at 4.17 Å)"}, "shortest_distances_of_other_pairs_Å": {"Mg–Np": 3.86}, "lowest_mixture_of_other_formulas": null, "energy_above_that_mixture_meV_per_atom": null}, "structure": {"cell": {"a": 4.613, "b": 16.616, "c": 12.078}, "sites": [["Cs", "4c", 0, 0.256, 0.25], ["Mg", "4c", 0, 0.5394, 0.25], ["Np", "4a", 0, 0, 0], ["Te", "4c", 0, 0.9394, 0.25], ["Te", "8f", 0, 0.3744, 0.5548]], "relaxed_in": "r²SCAN+rVV10", "before_relaxation": {"source": "a calculated one from the Open Quantum Materials Database", "space_group": "Cmcm", "cell": {"a": 4.62, "b": 17.204, "c": 12.055}, "sites": [["Cs", "4c", 0, 0.2561, 0.25], ["Mg", "4c", 0, 0.5377, 0.25], ["Np", "4a", 0, 0, 0], ["Te", "4c", 0, 0.9406, 0.25], ["Te", "8f", 0, 0.3786, 0.5531]]}}, "notes_on_the_results": {"notes": ["Through its 4 Te, Mg shares edges with 4 Np, and corners with 2 Mg (Mg–Te–Mg 108°). Through its 6 Te, Np shares edges with 4 Mg and 2 Np, and corners with 2 Np (Np–Te–Np 143°). That count leaves out Cs.", "The magnetic order is undecided, since the lowest states are too close to rank with confidence.", "The gap depends on the order: in r²SCAN+rVV10 and on the same k-points, another state, with opposed spins and no net moment, has a gap that is 0.06 eV wider.", "The band gap is indirect, from Γ to the zone-boundary point k = (0, 1, 0). Both edges of the gap belong to the majority spin. The least direct gap within one spin lies at the zone-boundary point k = (0, 1, 0). Here k is in the reciprocal axes of the conventional cell.", "A run with spin–orbit coupling can settle in several states, so it was started both afresh and from the saved density of a run without the coupling. The start from the density gives the values with the coupling, since it ended 178 meV per Np atom below the fresh start, which had a gap of 0.41 eV. These starts can't rule out a still lower state. Each run that read the density was on the DFT code, and its time includes a repeat of the run that saved it."]}, "run_times": {"relaxation_and_ground_state": ["The learned potential PET-OMat, first guess at the structure, which DFT may not use (12 atoms): 8 s on 4 vCPUs (AMD EPYC).", "r²SCAN+rVV10 single point, 6 runs (12 atoms, spin-polarised): from 26 s (24 k-points, light settings) to 1.9 min (24 k-points) on 4 vCPUs (AMD EPYC), summing to 5.1 min.", "r²SCAN+rVV10 single point, 9 runs (24 atoms, spin-polarised): from 28 s (12 k-points, light settings) to 18 min (48 k-points) on 16 vCPUs (Intel Xeon), summing to 35 min.", "r²SCAN+rVV10 relaxation, 5 runs (spin-polarised): from 1.7 min (12 atoms, 96 k-points, 2 steps) to 13 min (24 atoms, 48 k-points, 2 steps) on 16 vCPUs, summing to 25 min.", "r²SCAN+rVV10 relaxation, 2 runs (24 atoms, 48 k-points, spin-polarised, 2 steps): 6.6 to 10 min each on 32 vCPUs (AMD EPYC).", "r²SCAN+rVV10 single point with band energies, 3 runs (12 atoms, spin-polarised): from 66 s (20 k-points, bands at 11 k-points) to 3.2 min (96 k-points, bands at 48 k-points) on 16 vCPUs (Intel Xeon), summing to 6.1 min.", "r²SCAN+rVV10+SOC single point with band energies, 2 runs (12 atoms, 20 k-points): 2.5 min (bands at 11 k-points) and 12 min (with a search for the band edges over many further k-points) on 16 vCPUs.", "r²SCAN+rVV10+SOC single point with band energies, 2 runs (12 atoms, 20 k-points): 13 min (bands at 11 k-points) and 27 min (with a search for the band edges over many further k-points) on 4 vCPUs (Intel Xeon).", "Together these used 33 vCPU-hours."]}}